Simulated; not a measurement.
{"formula": "BaGaAsF", "space_group": "P4/nmm", "property": "electric field gradients and quadrupole couplings", "method": {"name": "r²SCAN", "program": "dft", "known_error": "In our tests on 74 crystals, 83 quadrupole couplings of various elements lay typically 10% from the measured ones, and within 25% four times in five, though small ones can be far off."}, "notes": ["The gradients are for atoms at rest. Vzz is the tensor's principal value of largest size. A coupling is the size of eQVzz/h, for the isotope's tabulated quadrupole moment Q (Stone, IAEA, INDC(NDS)-0833, 2021)."], "caution": "Some of these results are doubtful; see the notes after them.", "structure": {"origin_choice": 2, "cell": {"a": 4.645, "c": 8.331}, "sites": [["Ba", "2c", 0.25, 0.25, 0.3397], ["Ga", "2a", 0.75, 0.25, 0], ["As", "2c", 0.25, 0.25, 0.8568], ["F", "2b", 0.75, 0.25, 0.5]], "relaxed_in": "r²SCAN", "starting_structure": "a calculated one from the Alexandria database"}, "values": {"sites": {"Ba": {"Vzz_1e21_V_per_m2": 5.84, "asymmetry": 0.0, "isotope": "137Ba", "quadrupole_coupling_size_MHz": 33.4, "highest_NQR_line_MHz": 16.7}, "Ga": {"Vzz_1e21_V_per_m2": -1.56, "asymmetry": 0.0, "isotope": "69Ga", "quadrupole_coupling_size_MHz": 6.47, "highest_NQR_line_MHz": 3.23}, "As": {"Vzz_1e21_V_per_m2": -10.6, "asymmetry": 0.0, "Vzz_axis": "along c", "isotope": "75As", "quadrupole_coupling_size_MHz": 80.0, "highest_NQR_line_MHz": 40.0}, "F": {"Vzz_1e21_V_per_m2": -0.74, "asymmetry": 0.0}}}, "ground_state": {"method": "r²SCAN", "program": "dft", "energy_above_hull_meV_per_atom": 93, "magnetic_order": "none"}, "notes_on_the_results": {"notes": ["By Löwdin's projections, As's p orbital along the axis of Vzz holds 1.36 electrons, and the two across it 1.14 each on average. These counts move charge from anions to cations, so they compare only between sites with like neighbours, and to about 0.03 electron. In our tests such counts followed large changes of a gradient, but not always those of about 10%.", "At Ba, Ga and F, a coarser mesh of k-points may change the gradient by up to a quarter, or by 0.04 × 10²¹ V/m² where it is small."]}, "run_times": {"this_property": ["r²SCAN single point with electric field gradients (8 atoms, 2,250 k-points): 19 s on 16 vCPUs (Intel Xeon).", "r²SCAN single point with electric field gradients (8 atoms, 980 k-points): 30 s on 4 vCPUs (Intel Xeon).", "r²SCAN single point (8 atoms, 486 k-points): 26 s on 4 vCPUs (Intel Xeon).", "Together these used 8.8 vCPU-minutes."]}}